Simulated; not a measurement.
{"formula": "In2Sn2Te5", "space_group": "C2/m", "property": "Bader charges", "method": {"name": "r²SCAN+rVV10, with Bader's analysis of the density", "program": "our DFT code", "known_error": "In our tests on over 100 crystals, our DFT code's and VASP's mean charges of an element differed by 0.01 e in the median, and by about 0.3 e at most, in perchlorates, where our DFT code's match a calculation with all the electrons."}, "notes": ["Sites are numbered by element in the order of the structure's list, and are given only where an element's atoms differ by 0.05 e or more.", "A Bader charge is not an oxidation state: in a salt it's usually smaller, and in an alloy it also counts how the atoms share the space.", "Our own script averages the atoms' charges, and gives any maximum of the density on a bond between two like atoms of a non-metal or metalloid to those atoms.", "The values leave out spin–orbit coupling."], "caution": "The crystal's structure or ground state is in some doubt; see the notes after the results.", "structure": {"cell": {"a": 15.241, "b": 4.433, "c": 11.533, "beta": 123.96}, "sites": [["In", "4i", 0.217, 0, 0.6023], ["Sn", "4i", 0.4007, 0, 0.0739], ["Te", "2a", 0, 0, 0], ["Te", "4i", 0.1829, 0, 0.812], ["Te", "4i", 0.3965, 0, 0.5833]], "relaxed_in": "r²SCAN+rVV10", "starting_structure": "a calculated one from the Alexandria database"}, "values": {"mean_charges_e": {"In": 0.81, "Sn": 0.72, "Te": -0.61}, "charges_of_unlike_sites_e": {"Te1": -0.73, "Te2": -0.61, "Te3": -0.56}, "mean_basin_volumes_Å3": {"In": 25.4, "Sn": 25.8, "Te": 44.2}}, "ground_state": {"method": "r²SCAN+rVV10", "program": "our DFT code", "energy_above_hull_meV_per_atom": 98, "magnetic_order": "none"}, "notes_on_the_results": {"notes": ["The remaining notes are on the crystal's structure and ground state.", "In r²SCAN+rVV10, a gap as narrow as this crystal's is often half the real one, or less."]}, "run_times": {"this_property": ["Our DFT code, r²SCAN+rVV10 single point with Bader charges (9 atoms, 120 k-points): 33 s on 4 vCPUs (AMD EPYC)."]}}